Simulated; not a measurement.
{"formula": "C5H18B9N", "space_group": "P-1", "property": "Bader charges", "method": {"name": "r²SCAN+rVV10, with Bader's analysis of the density", "program": "our DFT code", "known_error": "In our tests on over 100 crystals, our DFT code's and VASP's mean charges of an element differed by 0.01 e in the median, and by about 0.3 e at most, in perchlorates, where our DFT code's match a calculation with all the electrons."}, "notes": ["Sites are numbered by element in the order of the structure's list, and are given only where an element's atoms differ by 0.05 e or more.", "A Bader charge is not an oxidation state: in a salt it's usually smaller, and in an alloy it also counts how the atoms share the space.", "Our own script averages the atoms' charges, and gives any maximum of the density on a bond between two like atoms of a non-metal or metalloid to those atoms.", "The remaining notes are on the crystal's structure and ground state.", "In a crystal of molecules, the gap in r²SCAN+rVV10 was typically 35 to 45% narrower than by G₀W₀ in our tests."], "structure": {"cell": {"a": 5.709, "b": 10.026, "c": 10.184, "alpha": 88.93, "beta": 76.86, "gamma": 85.18}, "sites": [["C", "2i", 0.0188, 0.1331, 0.2123], ["C", "2i", 0.0194, 0.6454, 0.6992], ["C", "2i", 0.096, 0.2273, 0.2876], ["C", "2i", 0.174, 0.8301, 0.8464], ["C", "2i", 0.2817, 0.7014, 0.8297], ["H", "2i", 0.0325, 0.4311, 0.3591], ["H", "2i", 0.0693, 0.6097, 0.2229], ["H", "2i", 0.1051, 0.0324, 0.2004], ["H", "2i", 0.081, 0.1237, 0.8913], ["H", "2i", 0.0902, 0.1442, 0.6052], ["H", "2i", 0.1645, 0.387, 0.9977], ["H", "2i", 0.2418, 0.2033, 0.3381], ["H", "2i", 0.2507, 0.4208, 0.502], ["H", "2i", 0.2414, 0.9002, 0.9052], ["H", "2i", 0.3, 0.8082, 0.1824], ["H", "2i", 0.3328, 0.8125, 0.3699], ["H", "2i", 0.4315, 0.6671, 0.8738], ["H", "2i", 0.4037, 0.83, 0.5535], ["H", "2i", 0.4563, 0.9919, 0.3011], ["H", "2i", 0.4522, 0.5273, 0.2748], ["H", "2i", 0.4447, 0.655, 0.4435], ["H", "2i", 0.4951, 0.669, 0.1098], ["H", "2i", 0.4711, 0.138, 0.9833], ["B", "2i", 0.1354, 0.3444, 0.7546], ["B", "2i", 0.2223, 0.1927, 0.8253], ["B", "2i", 0.2297, 0.2028, 0.6484], ["B", "2i", 0.2755, 0.3506, 0.8888], ["B", "2i", 0.316, 0.3664, 0.5939], ["B", "2i", 0.3351, 0.4662, 0.7428], ["B", "2i", 0.4758, 0.1235, 0.7088], ["B", "2i", 0.4916, 0.1978, 0.8791], ["B", "2i", 0.4835, 0.7837, 0.4447], ["N", "2i", 0.2049, 0.6098, 0.7572]], "relaxed_in": "r²SCAN+rVV10", "starting_structure": "a measured one from the Crystallography Open Database"}, "values": {"mean_charges_e": {"C": 0.2, "H": -0.41, "B": 0.87, "N": -1.54}, "charges_of_unlike_sites_e": {"C1": 0.0, "C2": 0.48, "C3": 0.01, "C4": 0.03, "C5": 0.48, "H1": 0.11, "H2": -0.59, "H3": 0.1, "H4": -0.61, "H5": -0.61, "H6": -0.62, "H7": 0.1, "H8": -0.62, "H9": 0.11, "H10": -0.52, "H11": -0.63, "H12": 0.11, "H13": -0.59, "H14": -0.62, "H15": -0.59, "H16": -0.63, "H17": -0.62, "H18": -0.6, "B1": 0.57, "B2": 0.5, "B3": 0.59, "B4": 0.92, "B5": 0.86, "B6": 1.0, "B7": 0.95, "B8": 1.28, "B9": 1.18}, "mean_basin_volumes_Å3": {"C": 10.8, "H": 8.9, "B": 5.8, "N": 12.1}}, "ground_state": {"method": "r²SCAN+rVV10", "program": "our DFT code", "energy_above_hull_meV_per_atom": 200, "magnetic_order": "none"}, "notes_on_the_results": {"notes": ["The remaining notes are on the crystal's structure and ground state.", "Its volume ends 5% smaller than in the measured structure from which it began. The calculation leaves out thermal and zero-point expansion."]}, "run_times": {"this_property": ["Our DFT code, r²SCAN+rVV10 single point with Bader charges (66 atoms, 72 k-points): 67 s on 16 vCPUs (AMD EPYC)."]}}